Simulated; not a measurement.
{"film": "amorphous In–Ga–Zn oxide (In:Ga:Zn = 10:1:1)", "defect": "one added H", "series": "Added H atoms in amorphous In–Ga–Zn oxide (In:Ga:Zn = 10:1:1), from site to site", "method": "Plane-wave PAW DFT in our DFT code, at the one k-point (¼, ¼, ¼) and at the film's own fixed lattice. r²SCAN found the structures, with the middle of a smooth cutoff at 330 eV in the searches and then at 540 eV. HSE06, DD-PBE0 and HISS are single points at those structures, at 510 eV. DD-PBE0 has 1/ε∞ = 0.25 of exact exchange, by the film's calculated ε∞, and HISS is a double range-separated hybrid. An even number of electrons was relaxed without spin, and then tested for a lower magnetic state in r²SCAN, but in the hybrids only at saddles with a narrow gap. \"HSE06, relaxed\" is no single point, but has each structure converged again in HSE06. At each charge DFT relaxed starting structures about the site, and for a full shell that stayed there a learned potential proposed more. The lowest form at the site was taken, which needn't be the lowest in the cell. Where hops were searched, it then settled, step by step, into any lower minimum that it reaches with its electrons kept, either over less than 0.2 eV or, if that minimum is no hop away, by a way no higher than its lowest hop. Values are for the settled form unless they say otherwise. H was searched throughout one sphere, of radius 3.5 Å about an O, so its forms lie at different places. At +1 it's a hydroxyl. At −1 it was searched as H⁻ on metal, and separately as a hydroxyl beside two electrons that metals trap within 4.2 Å of the H, and a level takes the lower of those in each method unless it says otherwise. That second search mostly began by drawing two metals together as the O between them made way. It had no learned potential, hops or settling, so how fast its form arises is unknown, and charge 0 wasn't started from it. A formation energy has the Fermi level at the conduction edge, counts O from ½O₂ and H from ½H₂ at rest, and has Kumagai and Oba's correction for a charge's images. A level (q/q′) is the Fermi level at which those charges tie. Levels are counted from the same method's conduction edge in the perfect cell, with its atoms at rest, so a negative one is in the gap and a positive one in the band. That edge is at Γ, from a 2×2×2 mesh. Electrons that spread over more than a quarter of the atoms are the band's, and give no value. Atoms' shares and charges, lengths and harmonic wavenumbers are r²SCAN's. A free energy adds the ideal gas and three modes for each atom that comes or goes, and no other change in the film's vibrations or edges. To see whether the glass itself had relaxed, each full shell's form was undone, with any missing O put back in the best of up to 25 holes. A form one hop away wasn't, and may include such a gain. It's the end of one of the lowest few hops, and others may end lower. In, Ga and Zn count as bonded to O within 2.65, 2.35 and 2.5 Å, and to H within 2.45, 2.2 and 2.25. A bond to O is broken or made if it passes that by 0.15 Å on both sides. Coordinates are in Å from the O, the vacant site, the H or the middle of two H.", "film's_making": "The film is modelled by 7 cubic, periodic and stoichiometric cells of 177 atoms, with no surface and no hydrogen of their own. A learned potential cooled each from a melt, at 30 K/ps from 1,900 to 700 K, at no pressure. Most compositions were cooled more slowly, but those like this one then tend to crystallise. 1 more of this film's cells was dropped for beginning to crystallise. r²SCAN relaxed the cells to zero pressure, though a cube keeps a shear stress of about 1 GPa, and aged them: it put a vacancy (neutral, and +2) or a proton at each O, or a hydride beside each metal atom, relaxed, undid that and relaxed again, and kept any form that was over 0.04 eV lower with no O–O or metal–metal bond. A wider search can still find lower ones. A sputtered or ALD film isn't made so, and its structure may differ.", "known_errors": "At 34 sites r²SCAN's search was repeated with twice the effort and another seed. Of their 60 forms, 49 kept their energy within 0.05 eV. Seven came out lower, by up to 0.4 eV (about 30% of r²SCAN's gap), and four higher, by up to 0.75. Forms in five compositions were relaxed again in cells eight times as large, in r²SCAN at the lower cutoff and with no new search. Some bare vacancies then gave their electrons to the band, and fell by 0.4 to 1.5 eV (30% of r²SCAN's gap or more), so the small cell can hold forms that a film wouldn't. They were all three neutral ones whose filled level lay within 0.3 eV of the conduction edge, three of 13 from there to 0.7, and seven of nine at +1 within 0.6, but none of 13 deeper forms. With electrons kept at the defect, 39 levels moved by 0.05 eV (root mean square; 4% of that gap), and 81 formation energies by 0.06, but 20 others, in which more than five atoms move over 0.5 Å, by 0.18 (15%). At the same structures, 16 r²SCAN levels differed in VASP by 0.04 eV, and 40 formation energies by 0.07 (root mean squares; 3 and 5% of the gap). From each method's conduction edge, 29 levels lay on average 0.57 eV higher in r²SCAN than in the RPA with G₀W₀'s edge, and 0.40 higher in HSE06 (19 and 14% of G₀W₀'s gap). DD-PBE0's and HISS's differed from the RPA's by 2 and 5% of it (root mean squares), though their gaps are 17% wider. Those tests were made before the hydroxyl was searched at −1. With about twice the starts its energy stayed within 0.05 eV at 17 of 24 sites, fell at six, by up to 0.3 eV (about 25% of r²SCAN's gap), and rose at one, by 0.4. A site then also starts from the whole cell's other minima, which lowered about one in eight, by a median of 0.3 eV and up to 1.2. Others may be missed by as much. In cells eight times as large, 20 forms with two electrons trapped beside one H were relaxed again too. Five of the nine whose filled level lay over r²SCAN's conduction edge or within 0.3 eV of it gave them to the band, but none of 11 deeper ones. With their electrons kept, their levels moved by 0.05 eV (root mean square; 3% of r²SCAN's gap). With the hydroxyl, 13 r²SCAN levels differed in VASP by 0.02 eV (2% of the gap), and 11 lay on average 0.57 eV over the RPA's, HSE06's 0.36 over, DD-PBE0's 0.04 under and HISS's 0.06 over (19, 12, 1 and 2% of G₀W₀'s gap). The correction for images puts its whole charge at the H, which by a model of two point charges lowers its level by about 0.02 eV.", "lab_check": "We found no measured thermodynamic level or formation energy of this defect in an amorphous film, so those and their trends with composition are unchecked. r²SCAN and HSE06 make H a shallow donor in crystalline ZnO, In₂O₃ and β-Ga₂O₃, as H or muonium is observed to be, while DD-PBE0 and HISS put its (+1/−1) level 0.3 eV under β-Ga₂O₃'s conduction edge. In dense amorphous InGaZnO₄ each method makes the lowest H⁺ stabler than the lowest H⁻ up to the conduction edge, in all eight cells, and in HSE06 no neutral atom was stable at any of 58 sites, as measured carriers and muons imply. A hydroxyl beside two trapped electrons, which was searched after that check, is stabler than the cell's lowest H⁺ at the edge in one of them in DD-PBE0 and HISS, and in none in r²SCAN or HSE06. With no bar set, H⁻'s filled level there (at the 50 or so sites where it stood out from the valence band) was on average 27% shallower in HSE06 than a measured state that grows with H but may be OH's, and 3 to 6% deeper in HISS and DD-PBE0. Five of hydrogen's harmonic wavenumbers in crystalline ZnO and In₂O₃ were 5.3% from measured ones in r²SCAN (root mean square, with the stretches' anharmonicity taken out), which just misses our bar of 5%. HSE06's gap of amorphous InGaZnO₄ is 21% under measured ones, and DD-PBE0's and HISS's are 8 to 9% over.", "cell": {"atoms": "In60 Ga6 Zn6 O105", "side_Å": 13.31, "film's_density_g/cm³": 6.57}, "site": "cell 6, site 122, an O that was chosen at random, apart from its cell's others", "cell's_gap_eV": {"r²SCAN": 1.04, "HSE06": 2.03, "DD-PBE0": 2.72, "HISS": 2.94, "HSE06, relaxed": 2.1}, "calculated_static_permittivity_in_the_correction": 14.6, "charges": [{"charge": "+1", "starting_structures": "53, of which 9 went to another place or bonding", "hydrogen_is": "a hydroxyl", "hydrogen": [{"nearest_O_Å": 0.968, "next_O_Å": 2.6, "between_those_O_Å": 3.48, "nearest_O's_metals": "Zn at 2.05 Å (5 O), In at 2.26 Å (6 O), In at 2.27 Å (6 O)", "Bader_charge_e": 0.57}], "from_the_chosen_site_Å": 2.79, "film's_change": {"furthest_move": "O by 0.63 Å", "move_over_0.5_Å": "1 O", "bonds_broken": "1 Zn–O", "bonds_made": "1 Zn–O"}, "atoms_within_3.5_Å_xyz": "H 0.00 0.00 0.00; O -0.69 -0.68 -0.07; Zn 0.28 -2.47 0.14; O 0.77 2.48 -0.04; In -1.89 -0.49 1.86; O 1.89 -1.72 -0.84; O 2.27 -0.05 1.54; In -1.76 -0.64 -2.05; O -0.35 0.64 2.69; In 1.21 1.55 -2.05; O -0.19 0.40 -2.95; O -2.84 0.85 -1.14; O -0.81 -2.53 1.95; Ga 2.88 -1.56 0.76; In -0.09 2.69 2.01", "H's_wavenumbers_cm⁻¹": [3713, 815, 656], "formation_energy_eV": {"r²SCAN": -1.52, "HSE06": -1.41, "DD-PBE0": -1.11, "HISS": -1.09, "HSE06, relaxed": -1.38}, "of_which_the_images'_correction_in_r²SCAN_eV": 0.09}, {"charge": "0", "searched_without": "any start from the hydroxyl beside trapped electrons, which with one electron may be a form too, and the lowest", "starting_structures": "2, of which 2 gave electrons to the conduction band", "no_form": "r²SCAN found none here, and the hybrids weren't tried."}, {"charge": "−1", "searched_as": "H⁻ on metal", "starting_structures": "45, of which 4 went to another place or bonding and 21 gave electrons to the conduction band", "hydrogen_is": "H on metal", "hydrogen": [{"nearest_O_Å": 2.422, "its_metals": "In at 1.92 Å (5 O), In at 2.12 Å (5 O)", "Bader_charge_e": -0.5}], "from_the_chosen_site_Å": 2.83, "film's_change": {"furthest_move": "O by 1.23 Å", "move_over_0.5_Å": "4 O", "bonds_broken": "2 In–O", "bonds_made": "2 In–O and 1 Zn–O"}, "atoms_within_3.5_Å_xyz": "H 0.00 0.00 0.00; In -1.17 -1.26 0.86; In 1.85 0.91 -0.51; Ga -1.20 0.80 -1.80; O -1.86 -0.88 -1.29; O 0.74 1.86 1.41; O 2.23 -0.75 0.80; Ga -1.06 2.11 1.02; O 0.54 1.55 -2.00; O -2.14 0.67 1.57; In 1.30 0.08 2.53; O -0.15 -2.87 -0.15; O -1.92 2.05 -0.65; O -0.25 -1.38 2.78; In 1.80 -2.74 0.34", "H's_wavenumbers_cm⁻¹": [1338, 828, 702], "highest_filled_Kohn–Sham_level_with_over_8%_on_H,_where_near_or_over_the_valence_edge_eV": {"r²SCAN": -0.74, "HSE06": -1.51, "DD-PBE0": -2.19, "HISS": -2.3, "HSE06, relaxed": -1.53}, "formation_energy_eV": {"r²SCAN": 1.95, "HSE06": 1.87, "DD-PBE0": 1.56, "HISS": 1.55, "HSE06, relaxed": 1.82}, "of_which_the_images'_correction_in_r²SCAN_eV": 0.06, "a_lower_form_one_hop_away": {"hop": "H moves among the metals", "barrier_in_r²SCAN_eV": 0.59, "formation_energy_eV": {"r²SCAN": 0.86, "HSE06": 0.74, "DD-PBE0": 0.43, "HISS": 0.25, "HSE06, relaxed": 0.69}}, "to_add_for_a_free_energy_eV": {"for its H, against 0.05 bar of H₂": {"100 °C": 0.29}}}, {"charge": "−1", "searched_as": "a hydroxyl beside two trapped electrons", "starting_structures": "92, of which 74 gave electrons to the conduction band, 9 went to another place or bonding and 2 trapped their charge elsewhere in the film", "hydrogen_is": "a hydroxyl", "hydrogen": [{"nearest_O_Å": 0.969, "next_O_Å": 2.59, "between_those_O_Å": 3.35, "nearest_O's_metals": "Zn at 2.09 Å (5 O), In at 2.20 Å (6 O), In at 2.29 Å (5 O)", "Bader_charge_e": 0.57}], "trapped_electrons": {"of_the_highest_filled_level": "In with 4 O has 21% (and gains 0.69 e), In with 5 O has 12% (and gains 0.37 e)", "closest_of_those_metals": "In–In at 3.03 Å, against 3.51 in the perfect film"}, "from_the_chosen_site_Å": 2.77, "film's_change": {"furthest_move": "O by 3.03 Å", "move_over_0.5_Å": "5 O and 1 Ga", "bonds_broken": "4 In–O, 2 Ga–O and 2 Zn–O", "bonds_made": "3 In–O, 3 Ga–O and 2 Zn–O"}, "atoms_within_3.5_Å_xyz": "H 0.00 0.00 0.00; O -0.75 -0.60 -0.12; Zn 0.20 -2.45 0.07; O 2.26 -0.07 1.25; O -0.35 0.69 2.51; In -1.94 -0.44 1.72; O 1.54 -1.88 -1.18; O 0.66 2.63 -0.16; In -1.57 -0.29 -2.24; In 0.85 1.53 -2.25; O -0.81 -2.51 1.86; O -2.84 0.99 -1.25; In -0.12 2.77 1.87; Ga 2.99 -1.50 0.34; O 2.84 1.43 -1.30", "H's_wavenumbers_cm⁻¹": [3692, 850, 679], "trapped_electrons'_Kohn–Sham_level_eV": {"r²SCAN": -0.14, "HSE06": -0.63, "DD-PBE0": -1.27, "HISS": -1.11, "HSE06, relaxed": -0.75}, "formation_energy_eV": {"r²SCAN": 1.82, "HSE06": 1.66, "DD-PBE0": 1.37, "HISS": 1.5, "HSE06, relaxed": 1.58}, "of_which_the_images'_correction_in_r²SCAN_eV": 0.05, "relaxed_at_+1,_in_r²SCAN_at_the_lower_cutoff": {"over_the_form_given_at_+1_eV": 2.76, "film's_furthest_atom_from_its_first_place_Å": 3.03}}], "level_(+1/−1)_from_the_conduction_edge_eV": {"r²SCAN": 1.67, "HSE06": 1.54, "DD-PBE0": 1.24, "HISS": 1.29, "HSE06, relaxed": 1.48}, "that_level_with_each_form_at_−1_eV": {"searched as H⁻ on metal": {"r²SCAN": 1.73, "HSE06": 1.64, "DD-PBE0": 1.33, "HISS": 1.32, "HSE06, relaxed": 1.6}, "searched as a hydroxyl beside two trapped electrons": {"r²SCAN": 1.67, "HSE06": 1.54, "DD-PBE0": 1.24, "HISS": 1.29, "HSE06, relaxed": 1.48}}, "that_level_with_the_lower_forms_one_hop_away_eV": {"r²SCAN": 1.19, "HSE06": 1.07, "DD-PBE0": 0.77, "HISS": 0.67, "HSE06, relaxed": 1.03}, "stable_charge_at_the_conduction_edge,_before_any_hop": {"r²SCAN": "+1", "HSE06": "+1", "DD-PBE0": "+1", "HISS": "+1", "HSE06, relaxed": "+1"}, "those_methods_agree_on_it": true, "notes": ["In the second form at −1, in r²SCAN, the highest filled level lies over the conduction edge or within 0.3 eV of it, so in a larger cell the band may take its electrons."], "note_on_the_runs": "A run of rough relaxations has up to four, with the time of all and the steps of the longest.", "run_times": ["rough r²SCAN relaxations of a search, in our DFT code, 29 runs (177 to 178 atoms): 35 to 636 s each on 8 vCPUs (AMD EPYC, Intel Xeon).", "relaxations with a learned potential, and not DFT, 2 runs (178 atoms): 6 to 23 s each on one shared H100.", "rough r²SCAN relaxations of a search, in our DFT code, 28 runs (177 to 178 atoms): 111 to 2,517 s each on 4 vCPUs (AMD EPYC, Intel Xeon).", "r²SCAN relaxation and single point, in our DFT code, 5 runs (177 to 178 atoms): 186 to 989 s each on 8 vCPUs (AMD EPYC, Intel Xeon).", "single points in HSE06, DD-PBE0, HISS, with the search for lower states, in our DFT code (178 atoms): 808 s on 16 vCPUs (AMD EPYC).", "HSE06 relaxation and single point, in our DFT code, 3 runs (178 atoms): 25 to 30 s each on one H100.", "r²SCAN force constants by finite differences, in our DFT code, 3 runs (178 atoms): 399 to 1,222 s each on 8 vCPUs (AMD EPYC, Intel Xeon).", "single points in HSE06, DD-PBE0, HISS, with the search for lower states, in our DFT code, 2 runs (178 atoms): 44 to 45 s each on one H100.", "the molecule H₂ in each method, in our DFT code (2 atoms): 65 s on one H200.", "r²SCAN relaxation and single point, in our DFT code (177 atoms): 12 s on one H200.", "single points in HSE06, DD-PBE0, HISS, with the search for lower states, in our DFT code (177 atoms): 38 s on one H200.", "HSE06 relaxation and single point, in our DFT code (177 atoms): 21 s on one H200.", "single points in r²SCAN, HSE06, DD-PBE0, HISS, with the search for lower states, in our DFT code (177 atoms): 131 s on one H200.", "single points in HSE06, with the search for lower states, in our DFT code (177 atoms): 39 s on one H200."]}